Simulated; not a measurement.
{"series": "the reactions of one O vacancy (at O214, a vacancy of O) in a stack of amorphous Al₂O₃ on amorphous In₃GaZn₂O₈, by the reagent", "what_changes": "the reagent", "about": "These values are gathered from the members' own records, and the series may have further members that aren't given here. A pair of members is compared in the methods that have both. The methods disagree on it if two put it in opposite orders, each by more than any stated margin, and it's otherwise too close to tell if one is within that margin. Signs are counted likewise. A percentage is null where the mean size is within the margin. Agreement between methods doesn't show that they're right.", "quantities": [{"quantity": "the barrier from the start, in eV", "methods_and_checks": [{"for": ["H that leaves", "a proton that strips its H"], "about": "Plane-wave PAW DFT, with waves that fade out about a cutoff of 510 eV and end at 561, the one k-point (¼, ¼, ¼) and 0.01 eV of Gaussian smearing. A learned potential proposed each route, and r²SCAN and HSE06 each relaxed its ends and its elastic band, unless a member's note says otherwise. The other hybrids are single points on HSE06's path, and the other functionals on r²SCAN's. Each member has its own lowest route, so the partner atoms can differ, as well as what the series changes. A route has a start and an end. Each is this route's own local minimum, with the reactants or the products side by side, and their lowest form can lie well under it. Against 10 measured activation energies of H₂'s reaction with dangling bonds and of the H's loss, with zero-point terms, HSE06 was 0.35 eV off on average (16% of their size). That missed our marks, but beat predicting no change between like cases. The others' mean misses were: HISS 0.36 eV (17%), r²SCAN 0.39 eV (18%). At the Si and Ge of a channel, its barriers counted from H₂ in the gas were on average 0.33 eV too low (21%), and its energies to free an H atom 0.48 eV too high (18%). Some of the measured barriers count from H₂ dissolved in the oxide, which could move that first error by 0.1 eV (6%) either way. Those are all in Si, SiGe, SiC or SiO₂, and no other material's, passivant's or step's energy was checked."}, {"for": ["H₂"], "about": "Plane-wave PAW DFT, with waves that fade out about a cutoff of 510 eV and end at 561, the one k-point (¼, ¼, ¼) and 0.01 eV of Gaussian smearing. A learned potential proposed each route, and r²SCAN and HSE06 each relaxed its ends and its elastic band, unless a member's note says otherwise. The other hybrids are single points on HSE06's path, and the other functionals on r²SCAN's. Each member has its own lowest route, so the partner atoms can differ, as well as what the series changes. A route has a start and an end. Each is this route's own local minimum, with the reactants or the products side by side, and their lowest form can lie well under it. A site alone was relaxed once from the clean stack's structure, with no search for lower forms. Against 10 measured activation energies of H₂'s reaction with dangling bonds and of the H's loss, with zero-point terms, HSE06 was 0.35 eV off on average (16% of their size). That missed our marks, but beat predicting no change between like cases. The others' mean misses were: HISS 0.36 eV (17%), r²SCAN 0.39 eV (18%). At the Si and Ge of a channel, its barriers counted from H₂ in the gas were on average 0.33 eV too low (21%), and its energies to free an H atom 0.48 eV too high (18%). Some of the measured barriers count from H₂ dissolved in the oxide, which could move that first error by 0.1 eV (6%) either way. Those are all in Si, SiGe, SiC or SiO₂, and no other material's, passivant's or step's energy was checked."}], "members": [{"member": "H that leaves", "note": "The step is H in the O vacancy → the vacancy + H on a nearby anion, in a cell of charge +1. In r²SCAN another route's end, with the products placed otherwise, lies 0.61 eV under this one's, so the barrier from there is that much higher.", "HSE06": 1.65, "HISS": 1.78, "r²SCAN": 1.69}, {"member": "H₂", "note": "The step is the O vacancy + H₂ → 2 H on its cations. In HSE06 and r²SCAN the program warned that an end may lie above its minimum, which would make the barrier from it too low. In HSE06 the path passes a well of at least 0.67 eV, so it is more than one step, and only one of its tops was climbed. In HSE06 the path dips at least 0.67 eV under its start on that side of the top, so the barrier from that dip is higher. In HSE06 and r²SCAN the path dips at least 0.19 eV under its end on that side of the top, so the barrier from that dip is higher. In r²SCAN the path passes a well of at least 0.89 eV, so it is more than one step, and only one of its tops was climbed. In r²SCAN the path dips at least 0.89 eV under its start on that side of the top, so the barrier from that dip is higher. The two paths differ in whether In26–O76, O89–Al143, In28–O94 and Al177–H272 change, so some of the functionals' spread may come from that.", "HSE06": 1.02, "HISS": 1.31, "r²SCAN": 0.85, "r²SCAN+rVV10": 0.83, "RPBE": 0.78}, {"member": "a proton that strips its H", "note": "The step is H in the O vacancy + H on a nearby anion → the vacancy + H₂, in a cell of charge +2.", "HSE06": 0.82, "HISS": 0.84, "r²SCAN": 0.78}], "agreement": {"margin": 0.05, "all methods": {"on_each_member's_sign": {"agree": 3, "disagree": 0}, "on_each_pair's_order": {"agree": 3, "disagree": 0}}, "HISS against HSE06": {"on_each_member's_sign": {"agree": 3, "disagree": 0}, "on_each_pair's_order": {"agree": 3, "disagree": 0}, "mean_difference": 0.147, "mean_absolute_difference_as_percent_of_the_mean_size": 12.6, "mean_absolute_difference_in_changes_between_members_as_percent_of_their_mean_size": 32.5}, "r²SCAN against HSE06": {"on_each_member's_sign": {"agree": 3, "disagree": 0}, "on_each_pair's_order": {"agree": 3, "disagree": 0}, "mean_difference": -0.0567, "mean_absolute_difference_as_percent_of_the_mean_size": 7.2, "mean_absolute_difference_in_changes_between_members_as_percent_of_their_mean_size": 25.3}}}, {"quantity": "the reverse barrier, in eV", "methods_and_checks": [{"for": ["H that leaves", "a proton that strips its H"], "about": "Plane-wave PAW DFT, with waves that fade out about a cutoff of 510 eV and end at 561, the one k-point (¼, ¼, ¼) and 0.01 eV of Gaussian smearing. A learned potential proposed each route, and r²SCAN and HSE06 each relaxed its ends and its elastic band, unless a member's note says otherwise. The other hybrids are single points on HSE06's path, and the other functionals on r²SCAN's. Each member has its own lowest route, so the partner atoms can differ, as well as what the series changes. A route has a start and an end. Each is this route's own local minimum, with the reactants or the products side by side, and their lowest form can lie well under it. Against 10 measured activation energies of H₂'s reaction with dangling bonds and of the H's loss, with zero-point terms, HSE06 was 0.35 eV off on average (16% of their size). That missed our marks, but beat predicting no change between like cases. The others' mean misses were: HISS 0.36 eV (17%), r²SCAN 0.39 eV (18%). At the Si and Ge of a channel, its barriers counted from H₂ in the gas were on average 0.33 eV too low (21%), and its energies to free an H atom 0.48 eV too high (18%). Some of the measured barriers count from H₂ dissolved in the oxide, which could move that first error by 0.1 eV (6%) either way. Those are all in Si, SiGe, SiC or SiO₂, and no other material's, passivant's or step's energy was checked."}, {"for": ["H₂"], "about": "Plane-wave PAW DFT, with waves that fade out about a cutoff of 510 eV and end at 561, the one k-point (¼, ¼, ¼) and 0.01 eV of Gaussian smearing. A learned potential proposed each route, and r²SCAN and HSE06 each relaxed its ends and its elastic band, unless a member's note says otherwise. The other hybrids are single points on HSE06's path, and the other functionals on r²SCAN's. Each member has its own lowest route, so the partner atoms can differ, as well as what the series changes. A route has a start and an end. Each is this route's own local minimum, with the reactants or the products side by side, and their lowest form can lie well under it. A site alone was relaxed once from the clean stack's structure, with no search for lower forms. Against 10 measured activation energies of H₂'s reaction with dangling bonds and of the H's loss, with zero-point terms, HSE06 was 0.35 eV off on average (16% of their size). That missed our marks, but beat predicting no change between like cases. The others' mean misses were: HISS 0.36 eV (17%), r²SCAN 0.39 eV (18%). At the Si and Ge of a channel, its barriers counted from H₂ in the gas were on average 0.33 eV too low (21%), and its energies to free an H atom 0.48 eV too high (18%). Some of the measured barriers count from H₂ dissolved in the oxide, which could move that first error by 0.1 eV (6%) either way. Those are all in Si, SiGe, SiC or SiO₂, and no other material's, passivant's or step's energy was checked."}], "members": [{"member": "H that leaves", "note": "The step is H in the O vacancy → the vacancy + H on a nearby anion, in a cell of charge +1. In r²SCAN another route's end, with the products placed otherwise, lies 0.61 eV under this one's, so the barrier from there is that much higher.", "HSE06": 0.55, "HISS": 0.52, "r²SCAN": 0.49}, {"member": "H₂", "note": "The step is the O vacancy + H₂ → 2 H on its cations. In HSE06 and r²SCAN the program warned that an end may lie above its minimum, which would make the barrier from it too low. In HSE06 the path passes a well of at least 0.67 eV, so it is more than one step, and only one of its tops was climbed. In HSE06 the path dips at least 0.67 eV under its start on that side of the top, so the barrier from that dip is higher. In HSE06 and r²SCAN the path dips at least 0.19 eV under its end on that side of the top, so the barrier from that dip is higher. In r²SCAN the path passes a well of at least 0.89 eV, so it is more than one step, and only one of its tops was climbed. In r²SCAN the path dips at least 0.89 eV under its start on that side of the top, so the barrier from that dip is higher. The two paths differ in whether In26–O76, O89–Al143, In28–O94 and Al177–H272 change, so some of the functionals' spread may come from that.", "HSE06": 1.11, "HISS": 1.52, "r²SCAN": 0.89, "r²SCAN+rVV10": 0.85, "RPBE": 0.78}, {"member": "a proton that strips its H", "note": "The step is H in the O vacancy + H on a nearby anion → the vacancy + H₂, in a cell of charge +2.", "HSE06": 0.31, "HISS": 0.39, "r²SCAN": 0.29}], "agreement": {"margin": 0.05, "all methods": {"on_each_member's_sign": {"agree": 3, "disagree": 0}, "on_each_pair's_order": {"agree": 3, "disagree": 0}}, "HISS against HSE06": {"on_each_member's_sign": {"agree": 3, "disagree": 0}, "on_each_pair's_order": {"agree": 3, "disagree": 0}, "mean_difference": 0.153, "mean_absolute_difference_as_percent_of_the_mean_size": 26.4, "mean_absolute_difference_in_changes_between_members_as_percent_of_their_mean_size": 55.0}, "r²SCAN against HSE06": {"on_each_member's_sign": {"agree": 3, "disagree": 0}, "on_each_pair's_order": {"agree": 3, "disagree": 0}, "mean_difference": -0.1, "mean_absolute_difference_as_percent_of_the_mean_size": 15.2, "mean_absolute_difference_in_changes_between_members_as_percent_of_their_mean_size": 25.0}}}, {"quantity": "the reaction energy, in eV", "methods_and_checks": [{"for": ["H that leaves", "a proton that strips its H"], "about": "Plane-wave PAW DFT, with waves that fade out about a cutoff of 510 eV and end at 561, the one k-point (¼, ¼, ¼) and 0.01 eV of Gaussian smearing. A learned potential proposed each route, and r²SCAN and HSE06 each relaxed its ends and its elastic band, unless a member's note says otherwise. The other hybrids are single points on HSE06's path, and the other functionals on r²SCAN's. Each member has its own lowest route, so the partner atoms can differ, as well as what the series changes. A route has a start and an end. Each is this route's own local minimum, with the reactants or the products side by side, and their lowest form can lie well under it. Against 10 measured activation energies of H₂'s reaction with dangling bonds and of the H's loss, with zero-point terms, HSE06 was 0.35 eV off on average (16% of their size). That missed our marks, but beat predicting no change between like cases. The others' mean misses were: HISS 0.36 eV (17%), r²SCAN 0.39 eV (18%). At the Si and Ge of a channel, its barriers counted from H₂ in the gas were on average 0.33 eV too low (21%), and its energies to free an H atom 0.48 eV too high (18%). Some of the measured barriers count from H₂ dissolved in the oxide, which could move that first error by 0.1 eV (6%) either way. Those are all in Si, SiGe, SiC or SiO₂, and no other material's, passivant's or step's energy was checked."}, {"for": ["H₂"], "about": "Plane-wave PAW DFT, with waves that fade out about a cutoff of 510 eV and end at 561, the one k-point (¼, ¼, ¼) and 0.01 eV of Gaussian smearing. A learned potential proposed each route, and r²SCAN and HSE06 each relaxed its ends and its elastic band, unless a member's note says otherwise. The other hybrids are single points on HSE06's path, and the other functionals on r²SCAN's. Each member has its own lowest route, so the partner atoms can differ, as well as what the series changes. A route has a start and an end. Each is this route's own local minimum, with the reactants or the products side by side, and their lowest form can lie well under it. A site alone was relaxed once from the clean stack's structure, with no search for lower forms. Against 10 measured activation energies of H₂'s reaction with dangling bonds and of the H's loss, with zero-point terms, HSE06 was 0.35 eV off on average (16% of their size). That missed our marks, but beat predicting no change between like cases. The others' mean misses were: HISS 0.36 eV (17%), r²SCAN 0.39 eV (18%). At the Si and Ge of a channel, its barriers counted from H₂ in the gas were on average 0.33 eV too low (21%), and its energies to free an H atom 0.48 eV too high (18%). Some of the measured barriers count from H₂ dissolved in the oxide, which could move that first error by 0.1 eV (6%) either way. Those are all in Si, SiGe, SiC or SiO₂, and no other material's, passivant's or step's energy was checked."}], "members": [{"member": "H that leaves", "note": "The step is H in the O vacancy → the vacancy + H on a nearby anion, in a cell of charge +1. In r²SCAN another route's end, with the products placed otherwise, lies 0.61 eV under this one's, so the barrier from there is that much higher.", "HSE06": 1.1, "HISS": 1.26, "r²SCAN": 1.2}, {"member": "H₂", "note": "The step is the O vacancy + H₂ → 2 H on its cations. In HSE06 and r²SCAN the program warned that an end may lie above its minimum, which would make the barrier from it too low. In HSE06 the path passes a well of at least 0.67 eV, so it is more than one step, and only one of its tops was climbed. In HSE06 the path dips at least 0.67 eV under its start on that side of the top, so the barrier from that dip is higher. In HSE06 and r²SCAN the path dips at least 0.19 eV under its end on that side of the top, so the barrier from that dip is higher. In r²SCAN the path passes a well of at least 0.89 eV, so it is more than one step, and only one of its tops was climbed. In r²SCAN the path dips at least 0.89 eV under its start on that side of the top, so the barrier from that dip is higher. The two paths differ in whether In26–O76, O89–Al143, In28–O94 and Al177–H272 change, so some of the functionals' spread may come from that.", "HSE06": -0.09, "HISS": -0.22, "r²SCAN": -0.04, "r²SCAN+rVV10": -0.02, "RPBE": 0.0}, {"member": "a proton that strips its H", "note": "The step is H in the O vacancy + H on a nearby anion → the vacancy + H₂, in a cell of charge +2.", "HSE06": 0.51, "HISS": 0.45, "r²SCAN": 0.49}], "agreement": {"margin": 0.05, "all methods": {"on_each_member's_sign": {"agree": 2, "disagree": 0, "too_close_to_tell": 1}, "on_each_pair's_order": {"agree": 3, "disagree": 0}}, "HISS against HSE06": {"on_each_member's_sign": {"agree": 3, "disagree": 0}, "on_each_pair's_order": {"agree": 3, "disagree": 0}, "mean_difference": -0.01, "mean_absolute_difference_as_percent_of_the_mean_size": 20.6, "mean_absolute_difference_in_changes_between_members_as_percent_of_their_mean_size": 24.4}, "r²SCAN against HSE06": {"on_each_member's_sign": {"agree": 2, "disagree": 0, "too_close_to_tell": 1}, "on_each_pair's_order": {"agree": 3, "disagree": 0}, "mean_difference": 0.0433, "mean_absolute_difference_as_percent_of_the_mean_size": 10.0, "mean_absolute_difference_in_changes_between_members_as_percent_of_their_mean_size": 10.1}}}]}